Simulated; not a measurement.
{"formula": "Ba3Pt7Cu2", "space_group": "R-3m", "property": "orbital make-up of the electronic states", "method": {"name": "r²SCAN, with Löwdin's projections of the states", "program": "our DFT code", "known_error": "In our tests on 61 crystals, our DFT code and VASP agreed within 0.05 eV on a centre and 1 point on a share nine times in ten, but another choice of orbitals often changes a share by 10 to 60% of itself, and typically moves a centre by 0.1 eV, or by 0.3 for an early metal's d and 0.7 for a metal's p."}, "notes": ["Our DFT code projects the states on free atoms' orbitals, made orthogonal by Löwdin's method, and our own script averages over energy, so counts and shares are approximate.", "A shell's centre is the mean energy of the middle 80% of its filled states, over all its element's atoms, and its marks are the means around their 10% and 90% points. Its count includes its share of the bonds, so a formally empty shell has one too.", "Energies are from the Fermi level, and states are counted down to −12 eV, or −17 for Ba 5p. A shell may have gaps between its marks, so its centre is a mean and needn't be a level. Weight in a distant band can pull a mark far out, and the centre too.", "Densities of states are of both spins, and are converged to about 5%, except beside narrow peaks and in dips. Those at the Fermi level are averaged over about 0.1 eV, so beside a steep edge they take in its tail.", "The rest of the states lies in shells that aren't named, such as most elements' outer s, or in no orbital, as between the atoms. Most metals' empty p shells aren't projected on, so their neighbours' counts and shares take in part of that weight.", "The empty d shell of Ba is projected on for the shares, and not for the counts.", "The d shell of Ba is wide enough to take in part of the neighbours' states, so its weight at the Fermi level can be too high.", "These states are calculated without spin–orbit coupling, which would split Ba 5p and Pt 5d."], "values": {"filled_shells": {"Ba 5p": {"electrons_per_atom": 6.0, "centre_eV": -13.28, "lower_mark_eV": -14.0, "upper_mark_eV": -11.7}, "Pt 5d": {"electrons_per_atom": 9.2, "centre_eV": -2.92, "lower_mark_eV": -4.8, "upper_mark_eV": -1.1}, "Cu 3d": {"electrons_per_atom": 9.8, "centre_eV": -2.48, "lower_mark_eV": -4.0, "upper_mark_eV": -1.3}}, "states_at_the_fermi_level_per_eV_per_atom": 0.38, "mean_states_per_eV_per_atom_in_ranges_from_the_fermi_level": {"−1.5 to 0 eV": 0.78, "−0.3 to 0 eV": 0.49, "0 to 0.3 eV": 0.34, "0 to 1.5 eV": 0.36}, "shares_at_the_fermi_level_percent": {"Pt 5d": 63, "Ba 5d": 10, "Cu 3d": 6, "the rest": 21}, "states_at_the_fermi_level_per_eV_per_atom_of_its_element": {"Ba 5d": 0.15, "Pt 5d": 0.41, "Cu 3d": 0.14}}, "structure": {"cell": {"a": 5.578, "c": 26.3}, "sites": [["Ba", "3a", 0, 0, 0], ["Ba", "6c", 0, 0, 0.1405], ["Pt", "3b", 0, 0, 0.5], ["Pt", "18h", 0.1668, 0.8332, 0.4112], ["Cu", "6c", 0, 0, 0.3328]], "relaxed_in": "r²SCAN", "starting_structure": "a calculated one from the Alexandria database"}, "ground_state": {"method": "r²SCAN", "program": "our DFT code", "energy_above_hull_meV_per_atom": 9, "magnetic_order": "none"}, "notes_on_the_results": {"notes": ["Within 1.5 eV of the Fermi level the density of states, per eV and atom and averaged over about 0.1 eV, is highest (1.77) at the lower end of that range. Within 1.5 eV of the Fermi level it is lowest (0.28) at +0.40 eV."]}, "run_times": {"this_property": ["Our DFT code, r²SCAN single point with density of states, 2 runs (12 atoms, 8×8×8 k-mesh, 14×14×14 k-mesh for the density of states): 50 to 51 s each on 16 vCPUs.", "Of these, the runs added for the analysis of the shells (methods run: r²SCAN) used 14 vCPU-minutes.", "Of these, the runs added for the analysis of the Fermi level (methods run: r²SCAN) used 13 vCPU-minutes.", "A calculation may also rest on runs that weren't added for it."]}}